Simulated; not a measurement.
{"material": "amorphous Si₂N₂O", "defect": "S in place of N", "method": "These results are calculated by density functional theory, in the hybrid HSE06 unless a key names another functional. The film is modelled by 6 periodic cells, with no surface, which were chosen from 32 for a low energy, a wide gap and few dangling bonds. First the learned potential PET-MAD-S 1.6 quenched 1 from the melt at about 60 K/ps, with springs to keep hot anions from pairing; learned NEP potentials quenched 5 from the melt at about 4 K/ps and a chosen density, with springs against gas molecules, and the learned PET-MAD-S 1.6 annealed those. r²SCAN then aged each by keeping whichever of over 100 local disturbances lowered it, and r²SCAN+rVV10 relaxed it to zero stress. Plain r²SCAN then relaxed its atoms once more. Each site is a random N atom of a cell. The film only relaxes about the defect, and isn't melted or annealed with it, so an impurity that was there during growth may be bonded otherwise. Our plane-wave PAW DFT code relaxed each charge at fixed volume and spin, first in r²SCAN (500 eV) from distorted starts and from the neighbouring charges' structures, and then in HSE06 (450 eV) from the best of those, at the k-point (¼, ¼, ¼), with Γ too for the band edges. Spin–orbit coupling and zero-point motion are left out. Charged cells have Kumagai and Oba's correction, and vertical levels that of Gake et al., both in our own code, with the film's dielectric constants from perturbation theory in r²SCAN, at Γ in one to three of its cells.", "known_error": "In our tests, mostly on vacancies, H and main-group guests in oxides and nitrides, a site's thermodynamic level in HSE06 moved by 0.05 eV in VASP at the same structures (root mean square), by 0.2 in a cell four times as large, and by 0.2 with 60% more starts, which moved a mean of six sites by 0.1. Most hardly moved, and a few by 1 eV or more. Those starts moved HSE06's vertical levels by 0.4 eV, and formation energies in both HSE06 and r²SCAN by 0.2, apart from two sites in Si₃N₄. Where we compared them, HSE06's gaps of such cells lay from about 1.5 eV under measured ones (SiO₂ and AlN) to about 1 over (Nb₂O₅), so whether a level near an edge is in a real film's gap isn't settled.", "check_against_measurements": "We found no measured level of an identified defect in an amorphous nitride. In HSE06, eleven vertical levels in amorphous oxides were 0.9 eV from measured absorption, photoemission and detrapping energies (root mean square), which misses our bar of 0.6, though an absorption also has the attraction that these leave out. The error in a change was 1.2 eV, against 2.1 for predicting none. HSE06's thermodynamic levels in two silicate glasses failed against redox potentials in melts: under 80% of pairs were in order, and changes were worse than predicting none. A melt compensates each charge and these cells don't, and the errors follow the defect's charge, by about 1 eV for each unit.", "warnings": ["Some of these results are doubtful; see the notes after them."], "definitions": "A level is the Fermi level at which two relaxed charges are equal in energy, whatever barrier lies between them. A vertical level keeps the atoms of its first charge, and has no attraction between electron and hole. Each method's edges are its own highest filled and lowest empty levels of the same cell with nothing added. They can be tail states, and they and the film's own traps can lie on the miscoordinated atoms that a fast quench leaves. U is the level at which a charge gains an electron less that at which it loses one. It is given only at sites where every carrier is on or beside the defect, so its mean needn't be the difference of the mean levels. A carrier counts as spread if under about half of it lies in a sphere of 15 atoms' volume. So small a cell can't hold a shallow, hydrogen-like state. A state with no unpaired electron is spin-restricted. Each method has its own state of each charge, which is the lowest that it found, except that one with a spread carrier has to be 0.7 eV lower to count, and one with a carrier trapped elsewhere 0.5 eV. Charges that weren't tried can be lower, as the film itself can trap further carriers. A bond is any contact within 0.45 Å of the covalent radii's sum that no third atom bridges at over 80°. Formation energies have the Fermi level at the method's own valence edge, and exchange atoms with orthorhombic S₈ and N₂ molecules. They leave out what the glass itself gained, where undoing the defect shows a gain. An atom's spin or share is that in its Voronoi cell.", "charges_tried": ["+2", "+1", "0", "−1"], "site": "1 of 6", "place_angstrom": [6.62, 2.12, 0.44], "bonds_of_the_N_that_was_there_in_r2scan": "Si at 1.75, Si at 1.77, Si at 1.78 Å", "the_host_cells_atoms_by_number_of_bonds_in_r2scan": {"N": {"3": 44}, "O": {"2": 22}, "Si": {"4": 44}}, "structure_before_relaxing_made_from_the_r2scan_host": {"lattice_angstrom": [[11.022, -0.137, 0.061], [-0.137, 10.921, 0.035], [0.061, 0.035, 10.791]], "positions_angstrom": {"N1": [3.45, 0.89, 3.95], "N2": [7.99, 3.3, 9.17], "N3": [1.53, 9.65, 4.34], "N4": [6.12, 5.06, 7.89], "N5": [3.49, 0.44, 9.02], "N6": [10.26, 2.83, 3.14], "N7": [5.55, 7.4, 6.23], "N8": [6.37, 1.04, 4.39], "N9": [5.03, 4.61, 10.49], "N10": [3.64, 9.05, 10.58], "N11": [4.93, 0.68, 6.58], "N12": [4.88, 2.7, 8.5], "N13": [4.54, 2.79, 2.05], "N14": [1.38, 8.79, 1.58], "N15": [0.16, 9.2, 6.72], "N16": [6.08, 4.74, 2.17], "N17": [4.64, 6.94, 9.14], "N18": [0.5, 1.02, 10.42], "N19": [4.67, 9.4, 4.94], "N20": [1.73, 7.89, 9.53], "N21": [10.86, 1.03, 7.78], "N22": [0.22, 6.28, 5.93], "N23": [6.95, 2.76, 6.6], "N24": [2.53, 2.38, 7.16], "N25": [7.3, 9.43, 4.46], "N26": [10.36, 9.59, 9.31], "N27": [8.84, 5.11, 7.34], "N28": [10.56, 7.89, 3.03], "N29": [3.05, 0.75, 0.91], "N30": [2.53, 7.8, 6.18], "N31": [8.3, 6.75, 2.13], "N32": [10.37, 7.36, 0.24], "N33": [9.1, 0.98, 10.05], "N34": [9.21, 7.87, 5.26], "N35": [0.75, 1.43, 5.12], "N36": [8.6, 5.72, 10.04], "N37": [2.05, 6.96, 3.7], "N38": [0.64, 3.85, 7.04], "N39": [9.26, 0.19, 4.24], "N40": [9.79, 4.44, 0.94], "N41": [3.1, 6.57, 0.95], "N42": [4.09, 9.12, 7.78], "N43": [10.11, 7.2, 8.21], "O44": [8.88, 10.09, 6.84], "O45": [9.87, 9.85, 1.2], "O46": [10.54, 3.34, 9.5], "O47": [2.37, 10.61, 6.56], "O48": [6.84, 0.93, 8.58], "O49": [6.06, 7.17, 3.55], "O50": [3.49, 4.93, 3.18], "O51": [5.25, 3.57, 4.64], "O52": [3.29, 4.76, 8.22], "O53": [2.64, 5.07, 5.75], "O54": [0.96, 5.16, 2.22], "O55": [7.74, 3.3, 3.99], "O56": [2.48, 2.73, 9.91], "O57": [1.22, 2.88, 1.32], "O58": [0.76, 0.7, 2.84], "O59": [7.61, 0.08, 2.02], "O60": [5.17, 0.2, 2.26], "O61": [9.73, 3.52, 5.61], "O62": [5.55, 10.76, 10.72], "O63": [5.86, 6.99, 0.84], "O64": [9.43, 5.41, 3.97], "O65": [7.38, 7.38, 8.23], "Si66": [5.92, 6.76, 7.84], "Si67": [9.25, 3.81, 4.11], "Si68": [10.39, 4.69, 6.56], "Si69": [5.65, 3.52, 0.91], "Si70": [5.9, 1.73, 7.52], "Si71": [6.59, 2.67, 4.93], "Si72": [6.59, 6.4, 2.18], "Si73": [6.31, 0.56, 1.16], "Si74": [4.82, 4.06, 3.15], "Si75": [1.79, 0.45, 4.12], "Si76": [10.37, 7.54, 6.53], "Si77": [-0.01, 8.1, 9.4], "Si78": [3.89, 10.71, 10.58], "Si79": [7.62, 0.06, 3.66], "Si80": [3.29, 2.1, 8.67], "Si81": [8.79, 9.6, 5.28], "Si82": [3.92, 1.23, 2.32], "Si83": [9.26, 6.14, 0.75], "Si84": [4.81, 4.37, 8.78], "Si85": [4.87, 0.24, 4.88], "Si86": [9.22, 4.12, 10.12], "Si87": [6.03, 8.3, 4.73], "Si88": [10.08, 10.69, 10.61], "Si89": [1.87, 6.44, 5.35], "Si90": [4.15, 8.36, 6.25], "Si91": [1.65, 9.28, 5.99], "Si92": [9.28, 7.0, 3.66], "Si93": [0.86, 2.12, 6.69], "Si94": [7.5, 4.04, 7.65], "Si95": [10.61, 1.26, 3.86], "Si96": [2.34, 4.12, 7.06], "Si97": [3.67, 10.72, 7.55], "Si98": [4.69, 6.29, 10.82], "Si99": [10.53, 1.73, 9.34], "Si100": [10.69, 8.48, 1.47], "Si101": [2.33, 8.04, 0.41], "Si102": [8.66, 6.42, 8.5], "Si103": [7.6, 1.76, 9.76], "Si104": [0.05, 3.86, 1.82], "Si105": [10.28, 10.24, 7.7], "Si106": [1.23, 8.39, 3.25], "Si107": [1.76, 1.75, 0.3], "Si108": [2.42, 5.86, 2.42], "Si109": [3.47, 8.23, 9.07], "S110": [6.62, 2.12, 0.44]}}, "gap_in_hse06_ev": 5.14, "gap_in_r2scan_ev": 4.16, "levels": [{"charges": "+2/+1", "above_valence_edge_in_hse06_ev": -0.27, "below_conduction_edge_in_hse06_ev": 5.4, "above_valence_edge_in_r2scan_ev": -0.7, "notes_on_hse06": ["Here it lies below the valence edge, so charge +2 is at best metastable.", "Here a carrier lies mainly on the film's atoms beyond the defect's first neighbours at charge +2, in a trap that the film has anyway or that the defect made."]}, {"charges": "+1/0", "above_valence_edge_in_hse06_ev": 3.1, "below_conduction_edge_in_hse06_ev": 2.03, "above_valence_edge_in_r2scan_ev": 2.28, "notes_on_hse06": ["Here a carrier lies mainly on the film's atoms beyond the defect's first neighbours at charge 0, in a trap that the film has anyway or that the defect made."]}, {"charges": "0/−1", "above_valence_edge_in_hse06_ev": 2.94, "below_conduction_edge_in_hse06_ev": 2.2, "above_valence_edge_in_r2scan_ev": 2.42, "notes_on_hse06": ["Here a carrier lies mainly on the film's atoms beyond the defect's first neighbours at charge 0, in a trap that the film has anyway or that the defect made."]}, {"charges": "+1/−1", "above_valence_edge_in_hse06_ev": 3.02, "below_conduction_edge_in_hse06_ev": 2.12, "above_valence_edge_in_r2scan_ev": 2.35}], "vertical_levels": [{"from_charge": "+1", "to_charge": "0", "above_valence_edge_in_hse06_ev": 4.94, "below_conduction_edge_in_hse06_ev": 0.2}], "states_in_hse06": [{"charge": "+2", "unpaired_electrons": 1, "carriers": "some trapped elsewhere in the film", "formation_energy_in_r2scan_ev": 0.87, "correction_included_in_hse06_ev": 1.22, "bonds_of_the_added_S": "Si at 2.17, Si at 2.21, Si at 2.23 Å", "atoms_with_most_spin": [{"atom": "N20", "spin": 0.54, "from_the_added_atom_angstrom": 7.7, "bonds": "Si at 1.81, Si at 1.85, Si at 1.85 Å"}, {"atom": "N10", "spin": 0.36, "from_the_added_atom_angstrom": 5.4, "bonds": "Si at 1.72, Si at 1.72, Si at 1.74 Å"}], "unpaired_electrons_tried_in_either_method": [1], "starts": {"HSE06": 2, "r²SCAN": 11}, "largest_force_ev_per_angstrom": 0.022, "relaxed_positions_of_atoms_that_moved_over_0.15_angstrom": {"N10": [3.5, 9.11, 10.52], "N16": [5.92, 4.85, 2.25], "N25": [7.3, 9.44, 4.64], "N33": [9.22, 0.88, 9.89], "O50": [3.36, 4.86, 3.23], "O59": [7.52, -0.34, 2.11], "O60": [5.06, 0.07, 2.31], "Si69": [5.48, 3.71, 1.0], "Si73": [6.27, 0.2, 1.28], "Si103": [7.79, 1.63, 9.52], "S110": [7.05, 2.16, 0.77]}}, {"charge": "+1", "unpaired_electrons": 0, "lowest_of_the_charges_tried_at_fermi_levels": "below 3.02 eV", "formation_energy_in_r2scan_ev": 0.18, "correction_included_in_hse06_ev": 0.39, "bonds_of_the_added_S": "Si at 2.18, Si at 2.21, Si at 2.24 Å", "unpaired_electrons_tried_in_either_method": [0], "starts": {"HSE06": 1, "r²SCAN": 7}, "largest_force_ev_per_angstrom": 0.017, "relaxed_positions_of_atoms_that_moved_over_0.15_angstrom": {"N16": [5.92, 4.85, 2.26], "N25": [7.3, 9.44, 4.64], "N33": [9.21, 0.86, 9.89], "O50": [3.35, 4.86, 3.22], "O59": [7.54, -0.3, 2.12], "O60": [5.08, 0.08, 2.31], "Si69": [5.48, 3.73, 1.0], "Si73": [6.29, 0.24, 1.29], "Si103": [7.79, 1.63, 9.52], "S110": [7.08, 2.21, 0.78]}}, {"charge": "0", "unpaired_electrons": 1, "carriers": "some trapped elsewhere in the film", "formation_energy_in_r2scan_ev": 2.45, "bonds_of_the_added_S": "Si at 2.15, Si at 2.22, Si at 2.43 Å", "atoms_with_most_spin": [{"atom": "Si73", "spin": 0.67, "from_the_added_atom_angstrom": 3.5, "bonds": "O at 1.63, O at 1.64, O at 1.65 Å"}], "other_minima": [{"uncorrected_energy_over_this_in_hse06_ev": 0.51, "unpaired_electrons": 1, "carriers": "on or beside the defect"}, {"uncorrected_energy_over_this_in_hse06_ev": 0.59, "unpaired_electrons": 1, "carriers": "on or beside the defect"}], "unpaired_electrons_tried_in_either_method": [1], "starts": {"HSE06": 4, "r²SCAN": 13}, "largest_force_ev_per_angstrom": 0.047, "relaxed_positions_of_atoms_that_moved_over_0.15_angstrom": {"N2": [8.03, 3.18, 8.94], "N13": [4.73, 2.68, 2.02], "N16": [5.96, 4.86, 2.24], "N33": [9.16, 0.79, 9.84], "O46": [10.44, 3.26, 9.62], "O50": [3.36, 4.76, 3.11], "O59": [7.48, -0.13, 2.07], "O60": [4.96, -0.26, 2.35], "O62": [5.48, 11.06, 10.81], "Si69": [5.68, 3.7, 0.96], "Si73": [6.14, -0.69, 1.31], "Si82": [4.03, 1.12, 2.28], "Si86": [9.04, 3.95, 10.25], "Si103": [7.74, 1.62, 9.52], "S110": [7.46, 2.51, 0.74]}}, {"charge": "−1", "unpaired_electrons": 0, "carriers": "on or beside the defect", "lowest_of_the_charges_tried_at_fermi_levels": "above 3.02 eV", "formation_energy_in_r2scan_ev": 4.87, "correction_included_in_hse06_ev": 0.14, "bonds_of_the_added_S": "Si at 2.10, Si at 2.28 Å", "shortest_new_or_shortened_unbridged_contacts_between_the_films_cations": ["Si73–Si103 at 2.35 Å"], "unpaired_electrons_tried_in_either_method": [0, 2], "starts": {"HSE06": 1, "r²SCAN": 27}, "largest_force_ev_per_angstrom": 0.03, "relaxed_positions_of_atoms_that_moved_over_0.15_angstrom": {"N1": [3.54, 0.86, 3.8], "N2": [7.81, 3.03, 9.17], "N10": [3.49, 9.04, 10.55], "N13": [4.5, 2.98, 2.02], "N16": [5.81, 5.06, 2.35], "N20": [1.72, 7.71, 9.53], "N26": [10.56, 9.52, 9.27], "N27": [8.83, 4.97, 7.41], "N33": [9.21, 0.74, 9.77], "N36": [8.47, 5.57, 10.11], "O46": [10.3, 3.25, 9.58], "O48": [6.8, 0.68, 8.39], "O49": [6.05, 7.38, 3.56], "O50": [3.31, 4.9, 3.37], "O55": [7.72, 3.42, 4.12], "O59": [7.66, -0.13, 1.98], "O60": [5.44, 0.6, 1.98], "O62": [5.41, 10.62, 10.64], "O63": [5.86, 7.14, 0.83], "Si69": [5.66, 3.88, 1.07], "Si72": [6.54, 6.59, 2.22], "Si73": [6.57, 0.42, 0.81], "Si74": [4.7, 4.15, 3.26], "Si82": [4.06, 1.35, 2.2], "Si86": [8.91, 3.87, 10.35], "Si88": [10.21, 10.62, 10.53], "Si94": [7.47, 3.9, 7.71], "Si102": [8.63, 6.27, 8.57], "Si103": [7.63, 1.33, 9.65], "S110": [7.54, 2.97, 1.21]}}], "notes_on_the_results": {"warnings": ["In Si₃N₄, in both HSE06 and r²SCAN, a longer search lowered a few sites of defects in place of N by 2 eV or more, as the network rebonded about them, so these formation energies are the least settled."]}}